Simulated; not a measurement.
{"formula": "HfRh5Si", "space_group": "P4/mmm", "property": "plasma frequency and Fermi velocity", "method": {"name": "r²SCAN", "program": "The DFT code and BoltzTraP2 26.3.1", "known_error": "In our tests on 28 metals, its plasma frequencies missed the measured ones by 13% in the median and were mostly too high, most of all in the magnets Fe and FeSn, at 1.7 and 2.6 times the measured."}, "notes": ["BoltzTraP2 interpolated the bands from 476 irreducible k-points. The sums over the Fermi surface are at 300 K, without spin–orbit coupling. The plasma frequency is Drude's, unscreened. All electrons are taken to have one mean free path λ, which isn't calculated. Correlations that make electrons heavier are left out."], "structure": {"cell": {"a": 3.969, "c": 6.585}, "sites": [["Hf", "1a", 0, 0, 0], ["Rh", "1c", 0.5, 0.5, 0], ["Rh", "4i", 0, 0.5, 0.2925], ["Si", "1d", 0.5, 0.5, 0.5]], "relaxed_in": "r²SCAN", "starting_structure": "a calculated one from the Alexandria database"}, "values": {"plasma_frequency_eV": 4.87, "rms_fermi_velocity_1e5_m_per_s": 4.62, "resistivity_times_mean_free_path_1e-16_ohm_m2": 10.4, "lowest_plasma_frequency_eV": 4.56, "highest_plasma_frequency_eV": 5.02, "resistivity_times_mean_free_path_along_best_axis_1e-16_ohm_m2": 9.94, "resistivity_times_mean_free_path_along_worst_axis_1e-16_ohm_m2": 11.6}, "ground_state": {"method": "r²SCAN", "program": "dft", "energy_above_hull_meV_per_atom": 63, "magnetic_order": "none"}, "notes_on_the_results": {"notes": ["The plasma frequency is 5.02 eV in the ab plane and 4.56 along c, with a root mean square of 4.87. On their own k-mesh, these sums have 0.63 states per eV and atom at the Fermi level.", "The resistivity times λ is 9.94 × 10⁻¹⁶ Ω m² in the ab plane and 11.6 along c, with a harmonic mean of 10.4."]}, "run_times": {"this_property": ["r²SCAN single point with band energies, 2 runs (7 atoms, 392 k-points): 20 s (bands at 84 k-points) and 24 s (bands at 192 k-points) on 4 vCPUs (Intel Xeon).", "r²SCAN single point with band energies, 3 runs (7 atoms, 392 k-points): from 5 s (bands at 476 k-points) to 13 s (bands at 320 k-points) on 16 vCPUs, summing to 30 s.", "BoltzTraP2, band interpolation and Boltzmann transport, 3 runs (7 atoms, 9 bands): from 6 s (84 irreducible k-points) to 7 s (476 irreducible k-points) on 4 vCPUs (AMD EPYC), summing to 20 s.", "Together these used 12 vCPU-minutes."]}}